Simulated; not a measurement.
{"material": "AlN with Y on 4.17% of the cation sites, stress-free", "wanted": "its permittivity, stiffness and piezoelectric constants", "series": ["AlN with 2 X on cation sites, in a cell of 48 formula units, stress-free: the element X changes", "Wurtzites with 2 Y on cation sites, in a cell of 48 formula units, stress-free: the host changes", "AlN with n Y on cation sites, in a cell of 48 formula units, stress-free: the number n changes"], "method": "Plane-wave PAW DFT in our DFT code, at 0 K, in a neutral periodic cell of 48 formula units, Al46Y2N48, with a smooth cutoff centred at 570 eV (510 in HSE06). Structures were searched with the learned potential PET-MAD, and relaxed on the forces of r²SCAN+rVV10. The cations are in one fixed quasi-random arrangement. The cell's a and c are relaxed, and it keeps its hexagonal shape. Values in r²SCAN, PBEsol, LDA and HSE06 are each relaxed again in that functional, on its own lattice. Gaps are between the last filled and the first empty level on four k-points that include Γ, after a search for lower electronic states. Optical permittivities and Born charges are by perturbation theory, on k-points that our DFT code refines. The ions' harmonic response, the stiffness and the Berry phases are by finite differences on the k-point (¼, ¼, ¼), and in HSE06 on those four points.", "definitions": "Permittivities are relative and at fixed strain, stiffnesses are at fixed field, and piezoelectric constants are the proper ones. All are those of one domain, with no part from moving walls, hopping defects or a change of phase. Axis 3 is c, from a cation to the anion that it bonds along c, and the tensors are averaged about it. d33f = e33/C33 and e31f = e31 − e33·C13/C33 are a clamped film's, kt² = e33²/(e33² + ε₀·ε33·C33), and the sound speed is the longitudinal one at open circuit. The effective polar frequency is that at which one vibration with all the Born charges' strength would give the ions' part of the permittivity. The shifts are means along axis 3, for a field or a strain along it, and linearity is tested only there. Coordinations are Hoppe's effective ones.", "known_errors": ["Mean errors of r²SCAN+rVV10 against measurements at room temperature, with marks that were set beforehand: undoped wurtzites' stiffness, 5% on 15 values (mark 10%); undoped wurtzites' piezoelectric constants, 17% on 6 values (mark 20%); undoped wurtzites' static permittivity, 8% on 5 values (mark 15%); AlScN's stiffness, 5% on 14 values (mark 10%) and 8% on 6 changes with doping (mark 50%); AlScN's piezoelectric constants e, 10% on 11 values (mark 20%) and 22% on 2 changes with doping (mark 50%); AlScN's piezoelectric constants d, 13% on 7 values (mark 30%); d33 in wurtzite alloys other than AlScN, 57% on 4 values (mark 30%), which misses; their gain in d33, 37% on 6 changes with doping (mark 50%); AlN alloys' coupling, 36% on 7 values (mark 30%) and 65% on 2 changes with doping (mark 50%), which misses; AlN alloys' sound speed, 6% on 5 values (mark 7%) and 20% on 3 changes with doping (mark 50%); AlN alloys' static permittivity, 19% on 8 values (mark 20%); wurtzites' optical permittivity, 12% on 11 values (mark 10%) and 37% on 5 changes with doping (mark 50%), which misses.", "For AlN and its alloys alone, the sizes were off by these amounts: static permittivity −35 to +15% (9 values); constants e −13 to +24% (14 values); constants d −22 to +28% (9 values); coupling −4 to +94% (7 values); stiffness −16 to +14% (19 values); optical permittivity −6 to −3% (3 values).", "Most alloys' measured values are films' or resonators', and laboratories differ by up to about half, so that error may not all be the method's. Strained films, GaN's piezoelectric constants and hosts other than AlN, GaN and ZnO weren't checked against measurements.", "Against denser k-meshes, in three alloys, the semilocal permittivities, stiffnesses and e33 moved by 0.2% at most, and the shears' e by under 2%.", "In 8 polar cells VASP, along our DFT code's patterns of shifts, differed on average by 12.6% in the ions' part of ε33, 1.2% in e33 and 0.3% in C33.", "In 12 nitride alloys, the standard deviation between two or three quasi-random arrangements was 0 to 8% in e33, 1 to 12% in d33f and 0 to 5% in ε33."], "phases": {"wurtzite": {"static_permittivity_33": {"r²SCAN+rVV10": 9.63, "r²SCAN": 9.66, "PBEsol": 10.31, "LDA": 10.04, "HSE06": 9.62}, "static_permittivity_11": {"r²SCAN+rVV10": 8.12, "r²SCAN": 8.14, "PBEsol": 8.63, "LDA": 8.43, "HSE06": 8.06}, "optical_permittivity_33": {"r²SCAN+rVV10": 4.5, "r²SCAN": 4.49, "PBEsol": 4.91, "LDA": 4.81, "HSE06": 4.41}, "optical_permittivity_11": {"r²SCAN+rVV10": 4.33, "r²SCAN": 4.32, "PBEsol": 4.7, "LDA": 4.61, "HSE06": 4.25}, "e33_C_per_m2": {"r²SCAN+rVV10": 1.59, "r²SCAN": 1.54, "PBEsol": 1.67, "LDA": 1.74, "HSE06": 1.62}, "e31_C_per_m2": {"r²SCAN+rVV10": -0.63, "r²SCAN": -0.6, "PBEsol": -0.66, "LDA": -0.69, "HSE06": -0.63}, "e15_C_per_m2": {"r²SCAN+rVV10": -0.35, "r²SCAN": -0.33, "PBEsol": -0.37, "LDA": -0.39, "HSE06": -0.35}, "d33_pm_per_V": {"r²SCAN+rVV10": 6.1, "r²SCAN": 5.8, "PBEsol": 7.2, "LDA": 7.1, "HSE06": 6.3}, "d31_pm_per_V": {"r²SCAN+rVV10": -2.5, "r²SCAN": -2.4, "PBEsol": -3.0, "LDA": -3.0, "HSE06": -2.6}, "d15_pm_per_V": {"r²SCAN+rVV10": -3.1, "r²SCAN": -2.9, "PBEsol": -3.6, "LDA": -3.6, "HSE06": -3.0}, "d33f_pm_per_V": {"r²SCAN+rVV10": 4.47, "r²SCAN": 4.34, "PBEsol": 5.12, "LDA": 5.08, "HSE06": 4.6}, "e31f_C_per_m2": {"r²SCAN+rVV10": -1.13, "r²SCAN": -1.08, "PBEsol": -1.23, "LDA": -1.29, "HSE06": -1.16}, "thickness_coupling_kt2_percent": {"r²SCAN+rVV10": 7.7, "r²SCAN": 7.3, "PBEsol": 8.6, "LDA": 9.0, "HSE06": 8.0}, "C33_GPa": {"r²SCAN+rVV10": 355, "r²SCAN": 355, "PBEsol": 326, "LDA": 341, "HSE06": 352}, "C11_GPa": {"r²SCAN+rVV10": 381, "r²SCAN": 380, "PBEsol": 354, "LDA": 371, "HSE06": 381}, "C12_GPa": {"r²SCAN+rVV10": 140, "r²SCAN": 137, "PBEsol": 135, "LDA": 143, "HSE06": 140}, "C13_GPa": {"r²SCAN+rVV10": 112, "r²SCAN": 110, "PBEsol": 112, "LDA": 118, "HSE06": 114}, "C44_GPa": {"r²SCAN+rVV10": 114, "r²SCAN": 114, "PBEsol": 104, "LDA": 108, "HSE06": 115}, "sound_speed_along_c_km_per_s": {"r²SCAN+rVV10": 10.64, "r²SCAN": 10.63, "PBEsol": 10.28, "LDA": 10.42, "HSE06": 10.6}, "gap_eV": {"r²SCAN+rVV10": 4.6, "r²SCAN": 4.62, "PBEsol": 3.88, "LDA": 4.14, "HSE06": 5.39}, "lattice_constants_A": {"r²SCAN+rVV10": [3.133, 5.003], "r²SCAN": [3.137, 5.01], "PBEsol": [3.142, 5.01], "LDA": [3.117, 4.971], "HSE06": [3.134, 4.997]}, "what_explains_them_in_r²SCAN+rVV10": {"c_over_a": 1.597, "mean_u": 0.3825, "least_and_most_buckling_of_a_column_A": [0.41, 0.63], "volume_per_cation_site_A3": 21.26, "density_g_per_cm3": 3.402, "by_element": {"Al": {"coordination": 4.0, "bond_A": 1.894, "bader_charge_e": 2.5, "born_charge_11_33_e": [2.54, 2.69], "shift_against_N_pm_per_MV_per_cm": 0.21, "shift_against_N_pm_per_percent_of_strain": 0.91}, "Y": {"coordination": 4.0, "bond_A": 2.178, "bader_charge_e": 1.97, "born_charge_11_33_e": [3.21, 3.34], "shift_against_N_pm_per_MV_per_cm": 0.34, "shift_against_N_pm_per_percent_of_strain": 2.65}, "N": {"coordination": 3.9, "bond_A": 1.898, "bader_charge_e": -2.48, "born_charge_11_33_e": [-2.57, -2.72]}}, "effective_polar_frequency_11_33_per_cm": [657, 597], "ions'_part_of_the_permittivity_33": {"linear": 5.13, "between fields of ±1 MV/cm": 5.13}, "with_the_ions_clamped": {"e33_C_per_m2": -0.45, "C33_GPa": 455}, "ions'_part_of_e33_C_per_m2": {"linear": 2.04, "between strains of ±0.5%": 2.04}}}}, "changes": {"from": "AlN, stress-free", "the wurtzite phase's static permittivity along c": {"r²SCAN+rVV10": 0.48, "r²SCAN": 0.49, "PBEsol": 0.52, "LDA": 0.51, "HSE06": 0.47, "methods_agree_on_the_sign": "yes"}, "the wurtzite phase's e33, in C/m²": {"r²SCAN+rVV10": 0.08, "r²SCAN": 0.08, "PBEsol": 0.08, "LDA": 0.1, "HSE06": 0.09, "methods_agree_on_the_sign": "yes"}, "the wurtzite phase's d33 with its plane clamped, in pm/V": {"r²SCAN+rVV10": 0.55, "r²SCAN": 0.53, "PBEsol": 0.64, "LDA": 0.65, "HSE06": 0.58, "methods_agree_on_the_sign": "yes"}, "the wurtzite phase's thickness coupling kt², in %": {"r²SCAN+rVV10": 0.9, "r²SCAN": 0.9, "PBEsol": 1.0, "LDA": 1.1, "HSE06": 0.9, "methods_agree_on_the_sign": "yes"}, "the wurtzite phase's C33, in GPa": {"r²SCAN+rVV10": -29, "r²SCAN": -29, "PBEsol": -28, "LDA": -30, "HSE06": -29, "methods_agree_on_the_sign": "yes"}}, "r²SCAN+rVV10_structure_of_the_wurtzite_phase": {"cell_A": [[9.399, 0.0, 0.0], [0.0, 10.853, 0.0], [0.0, 0.0, 10.006]], "fractional_positions": {"Al": "0.9995 0.0018 0.0002; 0.1647 0.2522 0.9997; 0.0025 0.1675 0.2504; 0.1654 0.4192 0.2500; 0.9965 0.9985 0.4999; 0.1649 0.2579 0.4999; 0.0009 0.1666 0.7490; 0.1666 0.4177 0.7499; 0.9995 0.4998 0.9998; 0.1663 0.7474 0.0007; 0.0031 0.6675 0.2500; 0.1605 0.9133 0.2445; 0.9969 0.4995 0.5001; 0.1615 0.7454 0.4993; 0.0011 0.6655 0.7506; 0.1652 0.9153 0.7568; 0.3323 0.0011 0.0022; 0.5008 0.2502 0.0002; 0.3305 0.1743 0.2455; 0.4994 0.4111 0.2495; 0.5016 0.2565 0.4994; 0.3326 0.1687 0.7564; 0.4982 0.4157 0.7507; 0.3331 0.4998 0.0000; 0.4945 0.7512 0.9946; 0.3288 0.6679 0.2498; 0.5006 0.9179 0.2434; 0.3338 0.5010 0.4988; 0.5039 0.7460 0.5079; 0.3316 0.6659 0.7495; 0.5010 0.9179 0.7572; 0.6685 0.0013 0.0000; 0.8343 0.2485 0.0000; 0.6666 0.1656 0.2492; 0.8346 0.4096 0.2491; 0.6711 0.9974 0.4987; 0.8334 0.2477 0.4998; 0.6663 0.1666 0.7491; 0.8352 0.4141 0.7511; 0.6672 0.4936 0.9952; 0.8391 0.7535 0.9954; 0.8389 0.9217 0.2496; 0.6697 0.4967 0.5086; 0.8357 0.7508 0.5076; 0.6678 0.6659 0.7517; 0.8338 0.9186 0.7502", "Y": "0.3337 0.0012 0.4919; 0.6665 0.6667 0.2465", "N": "0.0016 0.0051 0.1888; 0.1636 0.2546 0.1889; 0.0022 0.1663 0.4419; 0.1640 0.4224 0.4404; 0.0016 0.9999 0.6910; 0.1672 0.2510 0.6911; 0.0008 0.1670 0.9391; 0.1664 0.4178 0.9404; 0.9974 0.5005 0.1909; 0.1660 0.7470 0.1893; 0.9956 0.6635 0.4413; 0.1440 0.9039 0.4313; 0.9993 0.4995 0.6905; 0.1662 0.7503 0.6904; 0.0014 0.6650 0.9389; 0.1652 0.9151 0.9470; 0.3298 0.0040 0.1993; 0.5004 0.2470 0.1890; 0.3327 0.1934 0.4318; 0.5036 0.4215 0.4410; 0.3324 0.0005 0.7126; 0.4990 0.2494 0.6907; 0.3322 0.1688 0.9461; 0.4973 0.4154 0.9393; 0.3345 0.5000 0.1919; 0.4763 0.7597 0.1789; 0.3344 0.6682 0.4421; 0.5235 0.9015 0.4302; 0.3333 0.4999 0.6894; 0.4989 0.7513 0.6981; 0.3308 0.6648 0.9379; 0.5013 0.9192 0.9452; 0.6691 0.0001 0.1893; 0.8355 0.2450 0.1910; 0.6649 0.1655 0.4410; 0.8327 0.4136 0.4412; 0.6657 0.9997 0.6902; 0.8335 0.2484 0.6899; 0.6669 0.1673 0.9398; 0.8362 0.4140 0.9397; 0.6673 0.4760 0.1814; 0.8560 0.7631 0.1819; 0.6710 0.6625 0.4674; 0.8341 0.9157 0.4413; 0.6673 0.4968 0.6984; 0.8355 0.7514 0.6974; 0.6674 0.6661 0.9478; 0.8339 0.9198 0.9385"}}, "run_times": ["one phase's search with PET-MAD, and its r²SCAN+rVV10 relaxations in our DFT code (96 atoms): 142 s on 4 vCPUs (AMD EPYC).", "one phase's search with PET-MAD, and its r²SCAN+rVV10 relaxations in our DFT code (96 atoms): 137 s on 8 vCPUs (AMD EPYC).", "r²SCAN+rVV10 relaxations and responses to fields and strains, for 1 phase, in our DFT code (96 atoms): 695 s on 8 vCPUs (AMD EPYC).", "the phases relaxed again in r²SCAN, in our DFT code, with steps from PET-MAD (96 atoms): 46 s on 4 vCPUs (AMD EPYC).", "r²SCAN relaxations and responses to fields and strains, for 1 phase, in our DFT code (96 atoms): 445 s on 8 vCPUs (AMD EPYC).", "the phases relaxed again in PBEsol, in our DFT code, with steps from PET-MAD (96 atoms): 38 s on 4 vCPUs (AMD EPYC).", "PBEsol relaxations and responses to fields and strains, for 1 phase, in our DFT code (96 atoms): 298 s on 8 vCPUs (AMD EPYC).", "the phases relaxed again in LDA, in our DFT code, with steps from PET-MAD (96 atoms): 37 s on 4 vCPUs (AMD EPYC).", "LDA relaxations and responses to fields and strains, for 1 phase, in our DFT code (96 atoms): 254 s on 8 vCPUs (AMD EPYC).", "HSE06 relaxations and responses to fields and strains, for 1 phase, in our DFT code (96 atoms): 104 s on one H200."]}